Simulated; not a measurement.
{"material": "amorphous Si₀.₇Hf₀.₃O₁.₇₁N₀.₁₉ on GaN", "family": "amorphous insulators on GaN and silicon carbide", "design": {"channel": "GaN", "host": "Si", "guest": "Hf", "share": 0.3, "nitrogen": 0.1}, "what": "one cell of amorphous Si₀.₇Hf₀.₃O₁.₇₁N₀.₁₉", "formula": "Hf12N8O68Si28", "method": "Quenched from the melt with the learned potential PET-MAD, which also gave the vibrations, and relaxed with its cell in r²SCAN (our DFT code). The gap with vibrations is from one snapshot, so its difference from the gap at rest is noisy. A gap is at Γ. It passes over one filled level for every 20 anions, and up to as many empty ones that are spread over fewer than ten atoms. The optical permittivity is from r²SCAN in VASP.", "check_against_measurements": {"summary": "Barriers for holes were compared with 18 photoemission values from three groups, mostly of simple oxides on GaN. A change of insulator within one group's values was 0.63 eV off, against 1.03 eV for predicting no change, but among the metal oxides alone it was hardly better than predicting no change. Barriers for electrons failed the same check (1.6 eV off, no better than no change), and oxynitrides, the interface's own dipole and the other properties are unchecked.", "properties": {"barrier for holes": {"bar": "missed, with an error in a change of 0.63 eV, where 0.5 was allowed and predicting no change gives 1.03", "least_change_taken_as_resolved": "0.65 eV"}}, "failed": {"barrier for electrons": "an error in a change of 1.63 eV, against a bar of 0.50 and 1.60 for predicting no change"}}, "known_limit": "Against 12 measured cases on GaN and SiC, ten of this method's conduction edges were within about 0.8 eV, as often high as low. MgO's was about 3 eV too low, and that of an oxide of Al and Ti 1.5 eV too high. So a change in the barrier for electrons between insulators was no better than predicting none.", "caveats": ["By our own rule, a cell is partly crystallised if its cations' strongest Bragg peak is over half a perfect crystal's. Glassy ones have 0.15 to 0.4 of it, and some lie between.", "The hybrid's gaps of these glasses can miss those of real films by about 2 eV either way. Silica's is 9.9 eV against a measured 8.9 (Afanas'ev and Stesmans, 2000), and MgO's barriers on GaN are 2.3 eV for holes and 0.1 for electrons, against a measured 1.2 and 2.8 (Supardan and colleagues, 2019)."], "quench_ps": 13.8, "partly_crystallised": false, "density_g_cm3": 3.766, "optical_permittivity_zz": 2.54, "gap_ev": {"r2scan": 4.979, "hse06": 5.993, "dielectric_dependent_pbe0": 8.101, "dielectric_dependent_pbe0_with_vibrations": 7.98}, "cations": {"Hf": {"anions_around": 5.083, "median_bond_angstrom": 2.03}, "Si": {"anions_around": 4.0, "median_bond_angstrom": 1.626}}, "largest_force_left_ev_angstrom": 0.053, "structure_from_learned_potential": {"lattice_angstrom": [[12.222, 0.0, 0.0], [0.0, 12.222, 0.0], [0.0, 0.0, 12.222]], "sites_fractional": [["N", 0.7653, 0.1989, 0.0156], ["O", 0.3718, 0.1435, 0.5779], ["N", 0.4007, 0.9433, 0.474], ["O", 0.6245, 0.7952, 0.1552], ["O", 0.8712, 0.6016, 0.2269], ["O", 0.5936, 0.2297, 0.3153], ["O", 0.9785, 0.7593, 0.6081], ["Si", 0.7664, 0.3122, 0.0963], ["O", 0.232, 0.4353, 0.3599], ["O", 0.79, 0.9209, 0.5006], ["O", 0.6323, 0.4427, 0.7263], ["N", 0.7445, 0.9782, 0.2273], ["O", 0.341, 0.0147, 0.0853], ["O", 0.3522, 0.9628, 0.8748], ["Si", 0.6232, 0.9094, 0.2217], ["O", 0.1691, 0.0462, 0.9651], ["Si", 0.9651, 0.4423, 0.6037], ["Si", 0.2922, 0.7385, 0.0703], ["O", 0.1204, 0.6063, 0.6448], ["O", 0.2424, 0.7232, 0.1918], ["O", 0.1978, 0.8682, 0.3504], ["Si", 0.3621, 0.4188, 0.364], ["Si", 0.4663, 0.2225, 0.278], ["Hf", 0.6202, 0.5281, 0.9968], ["Si", 0.7191, 0.2642, 0.331], ["O", 0.589, 0.687, 0.9633], ["Si", 0.3539, 0.0739, 0.466], ["O", 0.0189, 0.9837, 0.4239], ["O", 0.8137, 0.277, 0.8297], ["Hf", 0.7703, 0.2368, 0.5756], ["Hf", 0.0613, 0.2387, 0.6788], ["Si", 0.1469, 0.6152, 0.9192], ["O", 0.8875, 0.8134, 0.2988], ["O", 0.0096, 0.1801, 0.8125], ["O", 0.5383, 0.9869, 0.1584], ["O", 0.4128, 0.3429, 0.27], ["Hf", 0.856, 0.9544, 0.3594], ["O", 0.7695, 0.7285, 0.6069], ["N", 0.4372, 0.3395, 0.6978], ["O", 0.2515, 0.636, 0.9981], ["Si", 0.6706, 0.0245, 0.7421], ["O", 0.7017, 0.1132, 0.6495], ["Hf", 0.7495, 0.5489, 0.3805], ["N", 0.9144, 0.314, 0.6082], ["O", 0.0593, 0.6881, 0.2929], ["Hf", 0.1207, 0.7625, 0.6894], ["O", 0.5183, 0.443, 0.9001], ["O", 0.0852, 0.8791, 0.1891], ["O", 0.5967, 0.8526, 0.5561], ["Si", 0.4485, 0.0509, 0.8468], ["Si", 0.4957, 0.6071, 0.4453], ["Hf", 0.8325, 0.0857, 0.1406], ["Hf", 0.9069, 0.5375, 0.0728], ["O", 0.4005, 0.14, 0.3596], ["O", 0.9674, 0.0973, 0.034], ["O", 0.2764, 0.7602, 0.6486], ["O", 0.727, 0.5172, 0.5344], ["Si", 0.1044, 0.1305, 0.045], ["O", 0.2379, 0.8438, 0.0109], ["O", 0.1474, 0.1177, 0.1687], ["Si", 0.4009, 0.4287, 0.5931], ["Si", 0.8858, 0.6708, 0.5736], ["O", 0.5402, 0.0064, 0.7632], ["O", 0.4475, 0.7373, 0.4599], ["O", 0.0703, 0.4165, 0.6962], ["O", 0.2246, 0.2507, 0.6887], ["Si", 0.4623, 0.0667, 0.0895], ["Hf", 0.9379, 0.2395, 0.9397], ["O", 0.7847, 0.563, 0.9858], ["O", 0.5788, 0.8843, 0.3449], ["O", 0.1124, 0.7203, 0.8456], ["O", 0.8883, 0.37, 0.068], ["O", 0.3868, 0.1543, 0.7954], ["Si", 0.5414, 0.3688, 0.794], ["O", 0.3938, 0.3577, 0.4788], ["Hf", 0.1754, 0.5325, 0.4757], ["O", 0.2195, 0.6787, 0.4377], ["Si", 0.1772, 0.5025, 0.7068], ["N", 0.5062, 0.5226, 0.5613], ["O", 0.6439, 0.3298, 0.552], ["Si", 0.5465, 0.7116, 0.086], ["O", 0.9035, 0.5543, 0.6406], ["O", 0.4117, 0.5433, 0.3653], ["O", 0.7208, 0.0744, 0.8547], ["O", 0.0915, 0.2548, 0.0039], ["O", 0.0558, 0.1036, 0.5931], ["Si", 0.2733, 0.9662, 0.9817], ["O", 0.4213, 0.7563, 0.0848], ["N", 0.8806, 0.6426, 0.4352], ["Si", 0.7156, 0.205, 0.8816], ["O", 0.5578, 0.5878, 0.1353], ["Si", 0.5118, 0.8632, 0.4565], ["O", 0.4608, 0.1815, 0.1528], ["O", 0.7431, 0.3924, 0.3395], ["O", 0.5042, 0.0819, 0.9647], ["O", 0.6716, 0.3972, 0.0957], ["O", 0.7793, 0.1862, 0.4193], ["Si", 0.1092, 0.0134, 0.5183], ["Si", 0.7244, 0.8514, 0.5928], ["Si", 0.9287, 0.6894, 0.3163], ["Hf", 0.2838, 0.8123, 0.4986], ["O", 0.0416, 0.5748, 0.993], ["Hf", 0.1105, 0.0084, 0.2795], ["O", 0.1552, 0.9065, 0.5795], ["N", 0.2736, 0.4797, 0.611], ["O", 0.2134, 0.0648, 0.4406], ["O", 0.5998, 0.2557, 0.8405], ["O", 0.6104, 0.627, 0.3835], ["O", 0.9473, 0.0602, 0.2531], ["Si", 0.1476, 0.7824, 0.2592], ["Si", 0.6279, 0.4564, 0.5942], ["O", 0.728, 0.9102, 0.7114], ["O", 0.785, 0.2368, 0.2122], ["Si", 0.3534, 0.2217, 0.6871], ["O", 0.1934, 0.5202, 0.8357], ["O", 0.0284, 0.4667, 0.4894]]}, "structure_after_r2scan": {"lattice_angstrom": [[12.123, -0.133, -0.109], [-0.133, 12.198, 0.084], [-0.109, 0.084, 12.313]], "sites_fractional": [["N", 0.7673, 0.1997, 0.0143], ["O", 0.3761, 0.1417, 0.579], ["N", 0.4048, 0.9435, 0.4743], ["O", 0.6216, 0.8003, 0.1528], ["O", 0.8675, 0.604, 0.2282], ["O", 0.5895, 0.2365, 0.31], ["O", 0.9805, 0.7559, 0.6064], ["Si", 0.7669, 0.3126, 0.0933], ["O", 0.2229, 0.434, 0.3624], ["O", 0.7953, 0.9208, 0.5039], ["O", 0.6375, 0.4429, 0.7212], ["N", 0.7469, 0.9793, 0.2279], ["O", 0.3405, 0.0079, 0.0885], ["O", 0.3496, 0.9626, 0.8787], ["Si", 0.6229, 0.9114, 0.2229], ["O", 0.1692, 0.0491, 0.9683], ["Si", 0.9614, 0.4366, 0.6037], ["Si", 0.2883, 0.7386, 0.0692], ["O", 0.1202, 0.6022, 0.6448], ["O", 0.2404, 0.7274, 0.1905], ["O", 0.2005, 0.87, 0.3504], ["Si", 0.3538, 0.418, 0.3653], ["Si", 0.46, 0.2255, 0.2764], ["Hf", 0.6201, 0.5317, 0.9956], ["Si", 0.7179, 0.2659, 0.3257], ["O", 0.5876, 0.6907, 0.9627], ["Si", 0.3572, 0.0733, 0.4679], ["O", 0.0207, 0.983, 0.4249], ["O", 0.8195, 0.2911, 0.8366], ["Hf", 0.7625, 0.2326, 0.5693], ["Hf", 0.06, 0.2327, 0.6798], ["Si", 0.1456, 0.6103, 0.9183], ["O", 0.8882, 0.816, 0.3003], ["O", 0.009, 0.181, 0.8159], ["O", 0.5379, 0.9946, 0.1669], ["O", 0.4024, 0.3434, 0.2719], ["Hf", 0.8575, 0.9548, 0.362], ["O", 0.7705, 0.7266, 0.6081], ["N", 0.4394, 0.3384, 0.6958], ["O", 0.2495, 0.633, 0.0001], ["Si", 0.6722, 0.0228, 0.7431], ["O", 0.6914, 0.1084, 0.6435], ["Hf", 0.7467, 0.5503, 0.3749], ["N", 0.9103, 0.3061, 0.608], ["O", 0.0581, 0.6912, 0.2898], ["Hf", 0.1234, 0.7581, 0.689], ["O", 0.524, 0.4432, 0.8943], ["O", 0.0859, 0.886, 0.1894], ["O", 0.5994, 0.8519, 0.5566], ["Si", 0.4501, 0.0492, 0.8516], ["Si", 0.494, 0.6075, 0.4434], ["Hf", 0.8351, 0.0877, 0.1423], ["Hf", 0.9072, 0.5402, 0.0765], ["O", 0.3996, 0.1408, 0.3608], ["O", 0.9717, 0.1038, 0.0385], ["O", 0.2796, 0.7562, 0.6481], ["O", 0.7273, 0.5164, 0.5274], ["Si", 0.1104, 0.135, 0.0479], ["O", 0.2303, 0.8418, 0.0086], ["O", 0.1549, 0.1218, 0.1711], ["Si", 0.3995, 0.4286, 0.5928], ["Si", 0.8848, 0.6672, 0.5727], ["O", 0.5435, 0.0009, 0.7749], ["O", 0.4476, 0.7371, 0.4585], ["O", 0.0689, 0.4104, 0.6957], ["O", 0.2259, 0.2458, 0.6862], ["Si", 0.4599, 0.0686, 0.0931], ["Hf", 0.9448, 0.2456, 0.942], ["O", 0.7853, 0.5676, 0.9883], ["O", 0.5821, 0.8822, 0.3457], ["O", 0.113, 0.7155, 0.8437], ["O", 0.8904, 0.3734, 0.0716], ["O", 0.3909, 0.151, 0.7939], ["Si", 0.5461, 0.3692, 0.79], ["O", 0.3877, 0.3579, 0.4799], ["Hf", 0.1714, 0.5303, 0.4778], ["O", 0.2164, 0.6776, 0.4386], ["Si", 0.1769, 0.4988, 0.7077], ["N", 0.5066, 0.5229, 0.5589], ["O", 0.64, 0.3293, 0.5486], ["Si", 0.5449, 0.7134, 0.0839], ["O", 0.9024, 0.5492, 0.6396], ["O", 0.4054, 0.5433, 0.366], ["O", 0.732, 0.081, 0.8472], ["O", 0.1006, 0.2596, 0.0041], ["O", 0.058, 0.0952, 0.5989], ["Si", 0.2703, 0.9652, 0.9835], ["O", 0.4191, 0.7569, 0.0813], ["N", 0.8804, 0.6426, 0.435], ["Si", 0.7219, 0.2098, 0.8796], ["O", 0.5573, 0.5889, 0.1331], ["Si", 0.5143, 0.8633, 0.4561], ["O", 0.4511, 0.1843, 0.1525], ["O", 0.7463, 0.3938, 0.3357], ["O", 0.5036, 0.084, 0.9698], ["O", 0.6719, 0.3968, 0.0918], ["O", 0.774, 0.1854, 0.4152], ["Si", 0.1111, 0.0105, 0.5209], ["Si", 0.728, 0.8506, 0.5954], ["Si", 0.9279, 0.6917, 0.3172], ["Hf", 0.2851, 0.8099, 0.4994], ["O", 0.0394, 0.5698, 0.9911], ["Hf", 0.1134, 0.0128, 0.2822], ["O", 0.1583, 0.9021, 0.5787], ["N", 0.2725, 0.4777, 0.6127], ["O", 0.2152, 0.0642, 0.4446], ["O", 0.6041, 0.2557, 0.8359], ["O", 0.6076, 0.6276, 0.3798], ["O", 0.9497, 0.0648, 0.2561], ["Si", 0.1481, 0.7873, 0.2577], ["Si", 0.6285, 0.4564, 0.5901], ["O", 0.7312, 0.9098, 0.7132], ["O", 0.7829, 0.2374, 0.21], ["Si", 0.3556, 0.2186, 0.6861], ["O", 0.1905, 0.5157, 0.8367], ["O", 0.0232, 0.4625, 0.49]]}, "run_times": ["r²SCAN and HSE06 on the channel's crystal in our DFT code (4 atoms): 11 s on 16 vCPUs (Intel Xeon).", "melt, quench and vibrations of the glass with PET-MAD, 6 runs (116 atoms): 943 to 2,788 s each on 4 vCPUs (AMD EPYC, Intel Xeon).", "r²SCAN relaxation of the glass in our DFT code, 6 runs (116 atoms): 164 to 532 s each on 16 vCPUs (AMD EPYC, Intel Xeon).", "levels of the glass in our DFT code, once with HSE06 and twice with dielectric-dependent PBE0, 6 runs (116 atoms): 365 to 622 s each on 16 vCPUs (AMD EPYC, Intel Xeon).", "melt and quench of the insulator on the channel with PET-MAD, 10 runs (293 atoms): 816 to 1,824 s each on 16 vCPUs (AMD EPYC, Intel Xeon).", "r²SCAN relaxation of the stack in our DFT code, 10 runs (383 atoms): 462 to 1,471 s each on 16 vCPUs (Intel Xeon)."]}